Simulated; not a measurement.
{"formula": "Ca2Fe(BO3)2", "space_group": "C2/m", "property": "magnetic ordering temperature, exchange couplings and magnons", "method": {"name": "r²SCAN+U (U = 2.5 eV on Fe) fit to collinear orders' energies, with a classical Monte Carlo", "program": "The DFT code and UppASD 6.0.2", "known_error": "On oxides and fluorides with a U it was mostly too low, and came within a quarter of the measured ordering temperature for 7 of 9 in our first test but only 1 of 11 in a second, where it gave 0.1 to 2 times the measured one, and it was far too high for a ferromagnetic iodide."}, "notes": ["These values belong to the calculated collinear order, which may well not be the real one, and another order would have others.", "The couplings are from the energies of collinear orders, with the relaxed crystal held. 10 runs were made, in cells of up to 22 atoms. The k-meshes have 40 to 48 points.", "They are fitted to E = −Σ J e·e over pairs of unit vectors, so a positive J favours parallel spins. There are 5 couplings, out to 7.8 Å, which take in those of longer bonds. They have as many terms as there are energies, so nothing tests the fit.", "The model leaves out anisotropy, which can hold a collinear order against a small gain.", "The Curie–Weiss temperature is much rougher than an ordering temperature, and can have the wrong sign where couplings compete.", "A coupling's neighbours are the number of such pairs that an atom of its first site has, on average.", "With the same couplings, quantum spins S would have mean-field and Curie–Weiss temperatures (S + 1)/S times as large as these classical ones.", "With a U the couplings and magnons may still be too strong. Classical spins order too low, which can hide that in the temperature.", "The remaining notes are on the crystal's structure and ground state.", "In our tests on oxides, the gap in r²SCAN with a U missed measured ones by 0.5 eV on average, and was about as often too wide as too narrow.", "r²SCAN+U can choose the wrong magnetic order, or give one to a crystal that really has none."], "caution": "The crystal's structure or ground state is in some doubt; see the notes after the results.", "values": {"neel_temperature_K": null, "mean_field_temperature_K": 26, "curie_weiss_temperature_K": -23, "model_keeps_the_order": false, "magnon_bandwidth_meV": null, "mean_spins_with_what_they_induce_μB": {"Fe": 4.0}, "chief_couplings": [{"pair": "Fe–Fe", "distance_Å": 5.05, "neighbours": 4, "spins": "half opposed", "J_meV": 0.2}, {"pair": "Fe–Fe", "distance_Å": 5.1, "neighbours": 2, "spins": "opposed", "J_meV": -3.02}, {"pair": "Fe–Fe", "distance_Å": 5.86, "neighbours": 2, "spins": "opposed", "J_meV": -0.36}, {"pair": "Fe–Fe", "distance_Å": 6.06, "neighbours": 4, "spins": "half opposed", "J_meV": 0.02}, {"pair": "Fe–Fe", "distance_Å": 7.77, "neighbours": 4, "spins": "parallel", "J_meV": 0.0}]}, "structure": {"cell": {"a": 8.726, "b": 5.104, "c": 5.86, "beta": 116.88}, "sites": [["Ca", "4i", 0.2019, 0, 0.6833], ["Fe", "2a", 0, 0, 0], ["B", "4i", 0.4535, 0, 0.2429], ["O", "4i", 0.2797, 0, 0.1375], ["O", "8j", 0.0474, 0.2691, 0.294]], "relaxed_in": "r²SCAN+U (U = 2.5 eV on Fe)", "starting_structure": "a guess, made by putting other elements into a known structure and scaling its cell"}, "ground_state": {"method": "r²SCAN+U", "program": "dft", "energy_above_hull_meV_per_atom": 29, "magnetic_order": "antiferromagnetic"}, "notes_on_the_results": {"notes": ["All of one atom's couplings add up to: Fe +6.76 meV. In such a sum each counts as positive where it favours this order. In the model, parallel spins lie 6.3 meV per spin above this order, with the structure held.", "Cooling periodic samples in UppASD finds nothing that counts as another order, but minimising the model's energy in our own scripts finds a coplanar state, such as a spiral, 0.01 meV per spin below this order. That gain is 0.2% of that state's energy. In that state the Fe–Fe pairs at 5.05 Å that are opposed in this order have a mean cosine of +0.03, and the Fe–Fe pairs at 5.05 Å that are parallel in this order have a mean cosine of +0.03.", "In a classical Monte Carlo (UppASD) a sample that wasn't shaped for the lower state orders at 7.5 K, against 26 K in mean field. Since that state isn't the collinear order that was calculated, only the mean-field figure, which is nearly the same for both, is given as a value. In one direction the order has next to no stiffness, so the Monte Carlo's figure depends much on the shape of the sample that was simulated, and isn't given as a value.", "The remaining notes are on the crystal's structure and ground state.", "The lowest calculated mixture of competing phases rests on the fitted energy of Fe, with which that metal's compounds are usually off by 0.1 eV for each of its atoms, and seldom by over 0.3. Alloys and other metal-rich compounds of Fe are left out in r²SCAN+U, and one of them might lower the mixture."]}, "run_times": {"this_property": ["r²SCAN+U single point, 4 runs (22 atoms, 48 k-points, spin-polarised): 9 to 14 s each on 16 vCPUs (AMD EPYC), summing to 49 s.", "r²SCAN+U single point, 6 runs (22 atoms, spin-polarised): from 16 s to 24 s (both of those: 48 k-points) on 4 vCPUs (AMD EPYC), summing to 2.0 min.", "UppASD, classical Heisenberg Monte Carlo temperature scan with the model's ground state and spin waves (2 spins and 16 couplings per cell, supercells of some thousands of spins): 28 s on 16 vCPUs (AMD EPYC).", "Together these used 28 vCPU-minutes."]}}